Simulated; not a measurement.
{"formula": "Ca19Ag8N7", "space_group": "Fm-3m", "property": "electric field gradients and quadrupole couplings", "method": {"name": "r²SCAN", "program": "dft", "known_error": "In our tests on 74 crystals, 83 quadrupole couplings of various elements lay typically 10% from the measured ones, and within 25% four times in five, though small ones can be far off."}, "notes": ["The gradients are for atoms at rest. Vzz is the tensor's principal value of largest size. A coupling is the size of eQVzz/h, for the isotope's tabulated quadrupole moment Q (Stone, IAEA, INDC(NDS)-0833, 2021). A site's number counts its element's sites in the structure's order."], "caution": "Some of these results are doubtful; see the notes after them.", "values": {"sites": {"Ca1": {"Vzz_1e21_V_per_m2": 0.0}, "Ca2": {"Vzz_1e21_V_per_m2": -11.8, "asymmetry": 0.0, "isotope": "43Ca", "quadrupole_coupling_size_MHz": 11.6, "highest_NQR_line_MHz": 2.49}, "Ca3": {"Vzz_1e21_V_per_m2": 5.2, "asymmetry": 0.57, "isotope": "43Ca", "quadrupole_coupling_size_MHz": 5.13, "highest_NQR_line_MHz": 1.06}, "Ag": {"Vzz_1e21_V_per_m2": -4.61, "asymmetry": 0.0}, "N1": {"Vzz_1e21_V_per_m2": 0.0}, "N2": {"Vzz_1e21_V_per_m2": -1.32, "asymmetry": 0.0, "Vzz_axis": "along ⟨100⟩ (towards a neighbouring Ca)", "isotope": "14N", "quadrupole_coupling_size_MHz": 0.65, "highest_NQR_line_MHz": 0.488}}}, "structure": {"cell": {"a": 14.475}, "sites": [["Ca", "4a", 0, 0, 0], ["Ca", "24e", 0.3349, 0, 0], ["Ca", "48h", 0, 0.1648, 0.1648], ["Ag", "32f", 0.3223, 0.3223, 0.3223], ["N", "4b", 0.5, 0.5, 0.5], ["N", "24e", 0.174, 0, 0]], "relaxed_in": "r²SCAN", "starting_structure": "a measured one from the Crystallography Open Database"}, "ground_state": {"method": "r²SCAN", "program": "dft", "energy_above_hull_meV_per_atom": 54, "magnetic_order": "none"}, "notes_on_the_results": {"notes": ["By Löwdin's projections, N2's p orbital along the axis of Vzz holds 1.48 electrons, and the two across it 1.43 each on average. These counts move charge from anions to cations, so they compare only between sites with like neighbours, and to about 0.03 electron. In our tests an imbalance of under 0.2 electron followed the gradient poorly.", "At Ca2, Ca3 and Ag, a coarser mesh of k-points may change the gradient by up to a quarter, or by 0.04 × 10²¹ V/m² where it is small.", "The remaining notes are on the crystal's structure and ground state.", "Its volume ends 5% smaller than in the measured structure from which it began, which is beyond the usual error."]}, "run_times": {"this_property": ["r²SCAN single point with electric field gradients (34 atoms, 5×5×5 k-mesh): 16 s on 16 vCPUs (AMD EPYC).", "r²SCAN single point with electric field gradients (34 atoms, 4×4×4 k-mesh): 29 s on 4 vCPUs (AMD EPYC).", "r²SCAN single point (34 atoms, 5×5×5 k-mesh): 22 s on 16 vCPUs (AMD EPYC).", "Together these used 12 vCPU-minutes."]}}